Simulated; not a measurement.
{"formula": "Sc2TiP3", "space_group": "C2/m", "property": "optical response and colour of a metal", "method": {"name": "r²SCAN", "program": "dft", "known_error": "In our tests on 21 metals, its reflectance near 633 nm missed the measured one by 4 percentage points in the median, but by 19 to 28 in copper, TiN and AuAl₂, and in an earlier test by 38 in VN."}, "notes": ["The spectrum is that of independent particles, without local fields or spin–orbit coupling. The free electrons' damping isn't calculated, but taken as 0.1 eV. The transitions between bands are smeared by 0.1 eV, and their lifetimes, which would smooth peaks and dips, are left out.", "A reflectance is a flat surface's at normal incidence, and the colour is that of its mirror reflection in daylight. They and ε are means over polarisations. The film is free-standing and has that mean ε, and the sunlight is AM1.5G. The sphere is far smaller than the wavelength, and a value for a range is a mean over photon energy.", "The lowest plasmon is taken as the first energy at which ε₁ rises through zero with an ε₂ under 2, or under 5 if that zero is sharp. The strongest peak of energy loss can lie far higher. Over 8 eV ε₁ often grazes zero, so the plasmon can be many eV wide, and another zero could have counted. Its energy hasn't been tested against measurement."], "structure": {"cell": {"a": 6.353, "b": 11.004, "c": 6.376, "beta": 109.41}, "sites": [["Sc", "2a", 0, 0, 0], ["Sc", "2d", 0, 0.5, 0.5], ["Sc", "4g", 0, 0.3361, 0], ["Ti", "4h", 0, 0.1669, 0.5], ["P", "4i", 0.238, 0, 0.7385], ["P", "8j", 0.249, 0.1707, 0.2594]], "relaxed_in": "r²SCAN", "starting_structure": "a calculated one from the Alexandria database"}, "values": {"unscreened_plasma_energy_of_free_electrons_eV": 3.87, "least_unscreened_plasma_energy_over_polarisations_eV": 3.79, "polarisation_of_plasmon_and_onset": "none, as they are those of the mean ε", "lowest_plasmon_eV": 18.37, "interband_onset_eV": null, "reflectance_percent": {"450 nm": 42, "550 nm": 43, "633 nm": 41, "650 nm": 41}, "permittivity_at_633_nm": {"ε1": 7.8, "ε2": 13}, "interband_ε2": {"0.5 eV": 21, "0.75 eV": 13, "1 eV": 11, "1.25 eV": 10, "1.5 eV": 11, "2 eV": 13, "3 eV": 13, "5 eV": 9.1}, "colour_CIELAB": {"L*": 71, "a*": -1, "b*": 0, "C*": 1}, "sunlight_absorbed_by_an_opaque_piece_percent": 54, "daylight_through_a_10_nm_film_percent": 31, "width_of_hyperbolic_range_eV": 0.0, "absorption_of_a_small_sphere_in_water_um2_per_um3": {"400 to 700 nm": 13, "700 to 1350 nm": 8.4}, "mean_interband_ε2_from_800_to_2500_nm": 12}, "ground_state": {"method": "r²SCAN", "program": "dft", "energy_above_hull_meV_per_atom": 40, "magnetic_order": "none"}, "notes_on_the_results": {"notes": ["The free electrons' plasma energy is 3.87 eV (4.0 at 5° from a, 3.9 nearly perpendicular to the ab plane and 3.8 along b). The mean ε₁ first rises through zero at 1.10 eV, but with an ε₂ of 11 that is too damped to count as a plasmon. The lowest zero that is sharp, or has little loss, is the plasmon at 18.37 eV.", "Up to 8 eV, the mean ε₂ of the transitions between bands has a local peak of 14 at 2.2 eV. It is already over 1 at 0.3 eV, the lowest energy that is looked at, so no onset is given. A clear window, in which it stays under 1 just above the plasmon, is looked for only where the plasmon lies under 5 eV.", "Between 0.5 and 5 eV, a small sphere of it in water absorbs with its most prominent peak at 1.10 eV, where its cross-section for each volume is 9.4 μm² per μm³ and ε is 0.73 + 11i for the polarisation that absorbs most. By 5 eV that cross-section has risen further, to 53. The sphere's plasmon needs ε₁ near −3.5 and a small ε₂.", "From 7.35 eV to 7.57 eV, ε₁ is negative for one polarisation and positive for another, and that is the widest of several such stretches. But to count as hyperbolic it has to be larger in size than ε₂ in both, and no such range is 0.05 eV wide. Within that stretch it comes nearest at 7.44 eV, where ε is −0.29 + 5.5i nearly perpendicular to the ab plane and 0.22 + 5.2i along b."]}, "run_times": {"this_property": ["r²SCAN single point with independent-particle optics (12 atoms, 288 k-points, 144 bands, k·p interpolation between the k-points): 53 s on 16 vCPUs (AMD EPYC)."]}}